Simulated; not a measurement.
{"material": "amorphous SiO₂/largely crystalline HfO₂ with an oxide layer of 75% Ca and 25% Sn", "family": "dipole layers between amorphous silica and largely crystalline hafnia", "design": {"dopant": "Sn", "codopant": "Ca", "share": 75}, "added_cations_1e14_per_cm2": {"Ca": 5.44, "Sn": 1.81}, "method": "Learned potentials made this structure. NEP89 quenched the two films, and PET-MAD relaxed them, and then, with every mass set to 25 u, melted the middle of the stack at 5000 K, held it at 3200 K for 4.5 ps, cooled it to 1400 K in 9 ps and then to 100 K, and relaxed it. r²SCAN at 500 eV (PAW, Γ point, dipole correction) then relaxed it for up to 12 steps, towards 0.12 eV/Å. Atoms tagged 0 stayed where the potentials put them, and those tagged 2 moved as one body. The undoped stacks' and crystalline oxides' values were calculated beforehand in the DFT code, with the same PAW files. A threshold shift is the vacuum step of a blank, which is the same stack with a layer of HfO₂, less this stack's.", "check_against_measurements": "This method missed its check: for six elements, differences between mean shifts were 0.32 V off, where 0.25 was allowed and predicting no change gives 0.44. That supports a large change's direction, and not its size. The other quantities are unchecked. No measured shift was compared for Ca. No measured shift was compared for Sn.", "limits": "There is no silicon channel, gate metal or fixed charge, and the layer was put at the interface by hand. The potentials have no explicit long-range electrostatics. PET-MAD's energies favour large dipoles more than r²SCAN's do, so it probably exaggerates differences between layers. The slab's free faces can set its gap. The melt's height is fixed by an assumed volume for each oxide, which the added thickness mostly repeats.", "note": "This is one small glass. Its step scatters from glass to glass by 0.6 to 1.2 V, depending on the layer, so only the mean of many is a prediction. A state's shares are as the DFT code divides it among the atoms, and another division would give other shares.", "zero_of_the_shifts": "The blank only adds HfO₂ to HfO₂, which should shift nothing, yet its vacuum step lies 0.26 ± 0.05 V from that of the stack with no layer, for an unknown cause. So the zero of these shifts is unsure by about that much, and those from the blank were mostly more negative than the measured ones.", "threshold_shift_of_all_cells_V": {"mean": -0.666, "standard_error": 0.08, "cells": 123, "mean_from_the_stack_with_no_layer": -0.394}, "left_out_of_the_mean_because": "the gap was under 0.2 eV", "r2SCAN": {"vacuum_step_hafnia_less_silica_eV": -1.254, "slab_gap_eV": 0.025, "highest_filled_state_shares": {"O": 0.82, "Si": 0.01, "Hf": 0.04, "Ca": 0.01, "Sn": 0.12}, "lowest_empty_state_shares": {"O": 0.64, "Si": 0.02, "Hf": 0.02, "Ca": 0.01, "Sn": 0.3}, "threshold_shift_V": -0.112, "largest_force_left_eV_per_angstrom": 0.108, "dopants": {"Ca": {"effective_coordination_number": 4.94, "oxygen_bond_angstrom": 2.353, "share_of_its_oxygens_on_Si": 0.73, "share_of_its_oxygens_on_Hf": 0.46}, "Sn": {"effective_coordination_number": 3.46, "oxygen_bond_angstrom": 1.976, "share_of_its_oxygens_on_Si": 1.0, "share_of_its_oxygens_on_Hf": 0.0}}, "Si_O_Si_bridges": 37, "oxygens_on_one_Si": 25, "O_O_bonds": 0}, "structure_from_the_learned_potentials": {"cell_angstrom": [10.5, 10.5, 29.0], "elements": "O O O O O Si Si O Si Si Si Si O O O O O O Si O O O Si O Si Si O Si Si O O O O O O Si O O O O Si O O O O Si Si Si O O O Si Si Si O O O O O O O Si O O O Si O O Si Si O O Hf O O O Hf Hf O O O O Hf O O Hf O O Hf O Hf O O O Hf O O O O O Hf Hf O O O O O O O Hf O O O O O O O Hf Hf Hf Hf O O O O O Hf O O Hf Hf O O Hf Hf O O Hf Hf O Hf Hf O O Ca Sn O O O O Ca Ca Ca Sn O O O Ca O O O Ca", "tags": "000111011101001011000011101100111010001100010100101011000010011110001111122112112121112111222211122221122222211211121122211122222212112112111221111111111111111111", "positions_angstrom": [[0.65, 7.372, 8.705], [7.923, 1.244, 8.934], [8.606, 9.774, 5.921], [4.515, 1.374, 16.037], [3.271, 10.129, 10.4], [7.746, 6.856, 10.096], [7.054, 9.508, 6.363], [6.426, 7.314, 10.916], [8.335, 2.775, 9.262], [5.382, 6.455, 11.835], [3.577, 5.791, 7.296], [10.402, 8.646, 15.04], [9.646, 9.429, 8.228], [1.666, 3.479, 5.369], [9.545, 8.581, 13.503], [0.365, 2.667, 7.467], [1.252, 6.893, 18.144], [2.794, 2.132, 13.679], [6.63, 6.561, 7.099], [2.725, 1.775, 6.99], [2.504, 6.864, 6.696], [7.392, 6.573, 8.543], [5.11, 1.78, 17.498], [1.71, 10.128, 12.344], [7.368, 4.305, 11.446], [6.426, 0.661, 8.671], [5.736, 0.364, 10.07], [8.609, 2.441, 13.671], [10.016, 9.482, 6.66], [9.395, 3.806, 5.596], [9.729, 2.994, 9.924], [8.285, 5.511, 10.835], [4.852, 10.086, 12.539], [0.58, 0.2, 6.477], [1.651, 1.73, 11.161], [1.262, 1.297, 7.48], [8.175, 3.65, 7.909], [7.003, 2.709, 5.67], [7.117, 3.215, 10.304], [3.875, 6.735, 11.369], [0.353, 3.848, 6.32], [1.536, 0.612, 8.909], [5.041, 6.431, 7.387], [4.262, 1.897, 11.54], [3.737, 4.37, 6.55], [5.244, 6.296, 14.894], [5.783, 1.675, 5.979], [3.136, 2.977, 5.985], [5.923, 4.906, 11.867], [4.432, 2.27, 5.252], [9.536, 1.535, 12.594], [7.929, 3.869, 6.322], [2.825, 2.461, 12.112], [1.729, 0.167, 10.528], [6.676, 9.743, 7.936], [6.801, 7.912, 6.194], [5.627, 1.62, 7.613], [6.175, 0.134, 5.537], [8.961, 7.904, 10.218], [0.434, 5.36, 6.937], [0.163, 8.031, 6.244], [10.206, 8.532, 9.417], [0.424, 9.528, 10.486], [5.384, 6.92, 13.384], [4.659, 4.778, 15.011], [0.928, 6.899, 7.15], [2.892, 5.455, 8.727], [7.207, 5.324, 6.212], [4.551, 0.298, 11.146], [7.634, 2.726, 18.6], [6.657, 2.265, 17.329], [8.463, 4.125, 18.155], [8.98, 0.336, 19.413], [1.466, 0.081, 21.735], [10.21, 8.186, 23.745], [6.379, 6.537, 20.05], [3.46, 4.411, 16.566], [3.213, 1.498, 22.219], [6.665, 6.431, 15.616], [0.017, 9.295, 19.62], [6.715, 0.128, 23.69], [7.372, 1.557, 19.841], [10.211, 6.746, 22.222], [4.356, 5.671, 17.97], [3.324, 8.57, 17.862], [8.116, 5.527, 19.544], [4.962, 7.861, 21.932], [9.277, 7.784, 15.903], [10.054, 8.04, 18.133], [1.727, 0.638, 17.989], [4.963, 9.334, 23.32], [8.474, 5.332, 21.736], [3.212, 0.128, 23.692], [8.459, 7.858, 21.934], [1.678, 2.45, 18.904], [2.911, 1.36, 20.152], [1.275, 7.853, 14.551], [6.709, 8.187, 23.748], [4.962, 2.612, 21.928], [6.714, 5.377, 23.691], [4.963, 4.084, 23.319], [1.4, 5.559, 19.64], [9.554, 2.887, 14.892], [10.215, 5.377, 23.695], [3.213, 5.379, 23.693], [3.213, 8.188, 23.746], [8.474, 0.081, 21.736], [1.465, 5.331, 21.736], [10.215, 0.126, 23.693], [7.362, 7.982, 16.598], [2.796, 3.98, 19.787], [8.463, 2.609, 21.933], [3.339, 6.386, 20.143], [2.48, 4.01, 11.779], [10.044, 6.445, 20.089], [1.462, 7.859, 21.935], [0.698, 8.892, 16.684], [2.278, 7.603, 16.344], [3.211, 6.748, 22.221], [6.71, 6.748, 22.222], [1.463, 9.334, 23.321], [8.364, 6.866, 18.113], [0.437, 4.079, 18.832], [8.971, 1.75, 17.991], [4.967, 0.085, 21.735], [10.214, 2.937, 23.743], [8.463, 9.332, 23.321], [6.711, 2.938, 23.744], [1.465, 2.609, 21.932], [1.465, 4.083, 23.32], [4.555, 7.814, 19.317], [3.215, 2.937, 23.745], [5.867, 8.308, 17.901], [4.703, 4.623, 19.637], [6.712, 1.499, 22.22], [0.047, 1.441, 20.087], [1.98, 5.585, 16.118], [8.466, 4.083, 23.32], [1.959, 10.111, 19.696], [3.424, 9.016, 20.336], [4.691, 9.651, 16.642], [10.214, 1.496, 22.219], [4.964, 5.334, 21.734], [6.62, 3.901, 19.563], [0.13, 3.455, 11.684], [2.23, 5.797, 10.595], [3.155, 9.64, 15.379], [4.358, 3.087, 18.085], [8.555, 9.549, 17.865], [4.184, 7.353, 15.537], [3.249, 8.631, 13.311], [1.923, 1.017, 15.644], [5.109, 1.428, 13.873], [10.324, 10.238, 12.849], [8.272, 3.748, 12.689], [4.981, 0.373, 18.249], [1.947, 3.034, 16.877], [8.232, 0.753, 16.077], [7.318, 1.652, 14.145], [10.404, 10.381, 14.918], [6.515, 9.596, 15.72], [10.336, 4.143, 16.598]]}, "structure_after_r2SCAN": {"cell_angstrom": [10.5, 10.5, 29.0], "elements": "O O O O O Si Si O Si Si Si Si O O O O O O Si O O O Si O Si Si O Si Si O O O O O O Si O O O O Si O O O O Si Si Si O O O Si Si Si O O O O O O O Si O O O Si O O Si Si O O Hf O O O Hf Hf O O O O Hf O O Hf O O Hf O Hf O O O Hf O O O O O Hf Hf O O O O O O O Hf O O O O O O O Hf Hf Hf Hf O O O O O Hf O O Hf Hf O O Hf Hf O O Hf Hf O Hf Hf O O Ca Sn O O O O Ca Ca Ca Sn O O O Ca O O O Ca", "tags": "000111011101001011000011101100111010001100010100101011000010011110001111122112112121112111222211122221122222211211121122211122222212112112111221111111111111111111", "positions_angstrom": [[0.65, 7.372, 8.705], [7.923, 1.244, 8.934], [8.606, 9.774, 5.921], [4.514, 1.474, 16.049], [3.256, 10.174, 10.441], [7.74, 6.872, 10.09], [7.054, 9.508, 6.363], [6.416, 7.353, 10.907], [8.314, 2.783, 9.259], [5.386, 6.5, 11.834], [3.577, 5.791, 7.296], [10.456, 8.682, 15.06], [9.646, 9.429, 8.228], [1.666, 3.479, 5.369], [9.601, 8.592, 13.515], [0.365, 2.667, 7.467], [1.295, 6.921, 18.131], [2.719, 2.252, 13.632], [6.63, 6.561, 7.099], [2.725, 1.775, 6.99], [2.504, 6.864, 6.696], [7.392, 6.573, 8.543], [5.145, 1.835, 17.507], [1.671, 10.224, 12.351], [7.314, 4.319, 11.422], [6.426, 0.661, 8.671], [5.722, 0.4, 10.072], [8.549, 2.48, 13.693], [10.016, 9.482, 6.66], [9.395, 3.806, 5.596], [9.692, 3.066, 9.95], [8.248, 5.524, 10.846], [4.842, 10.233, 12.566], [0.58, 0.2, 6.477], [1.601, 1.8, 11.123], [1.262, 1.297, 7.48], [8.175, 3.65, 7.909], [7.003, 2.709, 5.67], [7.077, 3.23, 10.279], [3.869, 6.807, 11.334], [0.353, 3.848, 6.32], [1.536, 0.612, 8.909], [5.041, 6.431, 7.387], [4.21, 1.996, 11.481], [3.737, 4.37, 6.55], [5.276, 6.348, 14.905], [5.783, 1.675, 5.979], [3.136, 2.977, 5.985], [5.859, 4.937, 11.814], [4.432, 2.27, 5.252], [9.442, 1.547, 12.598], [7.929, 3.869, 6.322], [2.767, 2.512, 12.059], [1.704, 0.195, 10.53], [6.676, 9.743, 7.936], [6.801, 7.912, 6.194], [5.627, 1.62, 7.613], [6.175, 0.134, 5.537], [8.971, 7.898, 10.222], [0.434, 5.36, 6.937], [0.163, 8.031, 6.244], [10.205, 8.543, 9.418], [0.458, 9.506, 10.48], [5.35, 6.961, 13.372], [4.697, 4.828, 15.017], [0.928, 6.899, 7.15], [2.892, 5.455, 8.727], [7.207, 5.324, 6.212], [4.536, 0.38, 11.144], [7.657, 2.768, 18.615], [6.685, 2.34, 17.324], [8.53, 4.15, 18.194], [9.012, 0.372, 19.422], [1.494, 0.115, 21.734], [10.238, 8.22, 23.744], [6.397, 6.572, 20.038], [3.503, 4.432, 16.584], [3.241, 1.531, 22.218], [6.727, 6.487, 15.561], [0.053, 9.335, 19.624], [6.742, 0.162, 23.689], [7.394, 1.598, 19.84], [10.239, 6.78, 22.221], [4.367, 5.687, 17.956], [3.374, 8.597, 17.891], [8.156, 5.568, 19.554], [4.99, 7.894, 21.931], [9.346, 7.792, 15.911], [10.089, 8.06, 18.165], [1.749, 0.67, 18.0], [4.99, 9.368, 23.319], [8.501, 5.366, 21.735], [3.24, 0.162, 23.69], [8.487, 7.892, 21.933], [1.7, 2.502, 18.926], [2.939, 1.395, 20.14], [1.34, 7.911, 14.558], [6.736, 8.22, 23.747], [4.99, 2.646, 21.927], [6.742, 5.411, 23.69], [4.991, 4.117, 23.318], [1.448, 5.61, 19.65], [9.542, 2.951, 14.859], [10.243, 5.411, 23.694], [3.241, 5.412, 23.692], [3.241, 8.222, 23.745], [8.502, 0.114, 21.735], [1.493, 5.364, 21.735], [10.243, 0.16, 23.692], [7.419, 8.016, 16.595], [2.823, 4.035, 19.81], [8.491, 2.643, 21.932], [3.37, 6.47, 20.129], [2.394, 4.113, 11.774], [10.085, 6.498, 20.068], [1.49, 7.893, 21.934], [0.746, 8.939, 16.696], [2.329, 7.618, 16.378], [3.239, 6.782, 22.22], [6.738, 6.782, 22.221], [1.491, 9.367, 23.32], [8.392, 6.9, 18.119], [0.48, 4.134, 18.83], [8.987, 1.778, 17.997], [4.995, 0.119, 21.734], [10.242, 2.97, 23.742], [8.491, 9.366, 23.32], [6.739, 2.972, 23.743], [1.493, 2.643, 21.93], [1.493, 4.116, 23.319], [4.643, 7.864, 19.35], [3.243, 2.971, 23.744], [5.905, 8.316, 17.878], [4.74, 4.664, 19.652], [6.74, 1.533, 22.219], [0.083, 1.483, 20.071], [2.048, 5.612, 16.087], [8.494, 4.116, 23.319], [1.989, 10.15, 19.714], [3.528, 9.136, 20.344], [4.747, 9.682, 16.655], [10.242, 1.53, 22.218], [4.992, 5.367, 21.733], [6.653, 3.952, 19.545], [0.019, 3.445, 11.766], [2.383, 5.749, 10.564], [3.2, 9.713, 15.398], [4.375, 3.109, 18.134], [8.595, 9.573, 17.869], [4.239, 7.421, 15.557], [3.275, 8.758, 13.359], [1.934, 1.052, 15.709], [5.084, 1.578, 13.892], [10.293, 10.289, 12.888], [8.187, 3.757, 12.683], [5.053, 0.414, 18.235], [1.966, 3.072, 16.897], [8.246, 0.796, 16.106], [7.274, 1.698, 14.201], [10.421, 10.421, 14.934], [6.569, 9.638, 15.736], [10.378, 4.188, 16.59]]}, "run_times": ["melt and quench of 2 cells with the learned potential PET-MAD, 64 runs (162 atoms): 1,901 to 6,134 s each on 4 vCPUs (AMD EPYC, Intel Xeon).", "r²SCAN relaxation, 128 runs (162 atoms): 123 to 1,045 s each on 16 vCPUs (AMD EPYC, Intel Xeon).", "HSE06 single point, 4 runs (162 atoms): 644 to 1,051 s each on 16 vCPUs (Intel Xeon)."]}